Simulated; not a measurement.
{"formula": "Fe2As3P", "space_group": "Pm", "property": "elastic stiffness", "method": {"name": "r²SCAN, from the stresses under strains of about 1% with the atoms relaxed, at 0 K", "program": "dft", "known_error": "In our tests of r²SCAN on semiconductors and insulators without moments, the bulk modulus was typically 6% from the measured one (167 crystals), and the shear modulus 4%, mostly too high (57)."}, "notes": ["The constants are the independent ones, in Voigt's notation, with x along a and y in the plane of a and b.", "The first three moduli are a polycrystal's, as Hill's means of Reuss's and Voigt's bounds, and they give the sound speeds and the Debye temperature. The hydrostatic bulk modulus is a single crystal's, in the limit of zero pressure. The minimum conductivity is Cahill's estimate of what vibrations alone would carry in the same solid fully disordered, at high temperature, and isn't the crystal's.", "An elastically stable crystal can still have unstable vibrations.", "The remaining notes are on the crystal's structure and ground state.", "r²SCAN puts the magnetic metals Cr, Fe and Co too low in energy beside many of their compounds, so one that has been made can seem unstable, most of all where that element is among its competing phases."], "caution": "The crystal's structure or ground state is in some doubt; see the notes after the results.", "structure": {"cell": {"a": 5.172, "b": 2.836, "c": 5.887, "beta": 90.7}, "sites": [["Fe", "1a", 0, 0, 0], ["Fe", "1b", 0.4813, 0.5, 0.4846], ["As", "1a", 0.165, 0, 0.6317], ["As", "1a", 0.808, 0, 0.3565], ["As", "1b", 0.6578, 0.5, 0.8638], ["P", "1b", 0.3063, 0.5, 0.1313]], "relaxed_in": "r²SCAN", "starting_structure": "a calculated one from the Open Quantum Materials Database"}, "values": {"bulk_modulus_GPa": 158, "shear_modulus_GPa": 135, "young_modulus_GPa": 315, "poisson_ratio": 0.17, "elastically_stable": true, "elastic_constants_GPa": {"C11": 358, "C12": 104, "C13": 72.3, "C22": 275, "C23": 32.7, "C33": 389, "C44": 92.0, "C55": 173, "C66": 163, "C15": -0.6, "C25": -1.6, "C35": -5.8, "C46": -2.4}, "density_g_per_cm3": 7.07, "hydrostatic_bulk_modulus_GPa": 156, "bulk_modulus_bounds_GPa": [156, 160], "shear_modulus_bounds_GPa": [130, 140], "universal_anisotropy_index": 0.41, "bulk_over_shear_modulus": 1.17, "young_moduli_along_x_y_z_GPa": [309, 245, 374], "linear_compressibilities_along_x_y_z_per_TPa": [1.57, 2.8, 2.05], "longitudinal_sound_speed_km_per_s": 6.91, "transverse_sound_speed_km_per_s": 4.37, "mean_sound_speed_km_per_s": 4.8, "debye_temperature_K": 588, "minimum_lattice_thermal_conductivity_W_per_m_K": 1.5}, "ground_state": {"method": "r²SCAN", "program": "dft", "energy_above_hull_meV_per_atom": 26, "magnetic_order": "none"}, "notes_on_the_results": {"notes": ["The remaining notes are on the crystal's structure and ground state.", "In r²SCAN, a gap as narrow as this crystal's is often half the real one, or less."]}, "run_times": {"this_property": ["r²SCAN relaxation in a fixed cell for the elastic constants, 8 runs (6 atoms, 576 k-points): from 18 s (4 steps) to 40 s (5 steps) on 16 vCPUs (AMD EPYC), summing to 3.7 min."]}}